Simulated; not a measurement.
{"formula": "Na2AgSrF8", "space_group": "P-1", "property": "relaxed structure and formation energy", "method": {"name": "r²SCAN", "program": "dft", "known_error": "On oxides and halides in our tests, it missed measured formation enthalpies by 0.07 eV per atom and volumes by 1% on average. Its competing phases and elements may have used any of our builds. Put on one zero, their energies agreed within 0.13 meV per atom in nine of ten, but about one magnetic run in fifty ended in another state."}, "notes": ["A learned potential took the relaxation's first steps, and DFT finished it. No distortion of lower symmetry was looked for, except any that an order of spins or orbitals brings, so the crystal may be unstable against one.", "The hull is built from a list of measured and predicted phases of these elements, in the same method. Most of those were relaxed by a learned potential and then loosely by DFT, which in a few left the potential's cell as it was.", "In our tests the cohesive energies of 22 transition metals missed by 0.4 eV per atom on average, and a compound carries its elements' errors in proportion.", "A label such as F1 counts that element's sites, in the structure's order.", "The formation energy is relative to bcc Na, fcc Ag, fcc Sr (ferromagnetic in r²SCAN, unlike the real metal; the moments lower that metal by about 8 meV per Sr atom) and F₂ molecules.", "Our list of phases has no other structure of this formula, so none was compared.", "Its gap is called direct or indirect in the zone of the magnetic cell, which is twice as large as the crystal's primitive cell and folds its bands.", "r²SCAN can choose the wrong magnetic order, or give one to a crystal that really has none."], "caution": "Some of these results are doubtful; see the notes after them.", "structure": {"cell": {"a": 4.127, "b": 5.438, "c": 7.508, "alpha": 89.91, "beta": 88.36, "gamma": 84.26}, "sites": [["Na", "2i", 0.4815, 0.5152, 0.7463], ["Ag", "1a", 0, 0, 0], ["Sr", "1b", 0, 0, 0.5], ["F", "2i", 0.0732, 0.2455, 0.2166], ["F", "2i", 0.1125, 0.2019, 0.7965], ["F", "2i", 0.3932, 0.7781, 0], ["F", "2i", 0.4853, 0.2537, 0.5093]], "relaxed_in": "r²SCAN", "before_relaxation": {"source": "a calculated one from the Alexandria database", "space_group": "P-1", "cell": {"a": 4.224, "b": 5.506, "c": 7.653, "alpha": 89.54, "beta": 88.3, "gamma": 84.75}, "sites": [["Na", "2i", 0.4789, 0.5169, 0.7503], ["Ag", "1a", 0, 0, 0], ["Sr", "1b", 0, 0, 0.5], ["F", "2i", 0.0709, 0.2524, 0.2251], ["F", "2i", 0.1163, 0.1987, 0.7922], ["F", "2i", 0.3888, 0.7738, 0.0004], ["F", "2i", 0.4933, 0.2528, 0.5113]]}}, "values": {"formation_energy_eV_per_atom": -2.45, "energy_above_hull_meV_per_atom": 53, "cohesive_energy_eV_per_atom": 3.6, "band_gap_eV": 0.43, "gap_is_direct": true, "least_direct_gap_eV": 0.43, "density_g_per_cm3": 3.9, "volume_Å3_per_atom": 13.97, "magnetic_order": "antiferromagnetic", "kind_of_order_is_decided_in_this_method": false, "net_moment_μB_per_formula_unit": 0.0, "dimensions_of_bonding": 3, "is_polar": false, "nearest_neighbours_Å": {"Ag–F": 1.92, "Na–F": 2.28, "Sr–F": 2.41}, "neighbours": {"Na": "8 F (7 at 2.28 to 2.53 and 1 at 3.00 Å) [distorted NaF₈ cube]", "Ag": "6 F (2 at 1.92, 2 at 1.95 and 2 at 2.15 Å) [AgF₆ octahedron, uneven bonds, angles 78 to 102°; 2 more F at 2.89 Å]", "Sr": "8 F at 2.41 to 2.56 Å", "F1": "1 Ag at 2.15 Å, 2 Na at 2.38 and 2.53 Å and 1 Sr at 2.54 Å", "F2": "1 Ag at 1.95 Å, 2 Na at 2.42 and 3.00 Å and 1 Sr at 2.56 Å", "F3": "1 Ag at 1.92 Å and 2 Na at 2.38 and 2.51 Å", "F4": "2 Na at 2.28 and 2.30 Å and 2 Sr at 2.41 and 2.55 Å"}, "shortest_distances_of_other_pairs_Å": {"Na–Ag": 3.64, "Na–Sr": 3.67, "Na–Na": 3.7, "Ag–Sr": 3.75}, "lowest_mixture_of_other_formulas": [{"formula": "NaAgF6", "space_group": "R-3", "share_of_atoms": 0.333, "formation_energy_eV_per_atom": -1.436, "structure_is_from": "Alexandria"}, {"formula": "SrF2", "space_group": "Fm-3m", "share_of_atoms": 0.25, "formation_energy_eV_per_atom": -4.24, "structure_is_from": "the Materials Project"}, {"formula": "NaAgF4", "space_group": "I4/mcm", "share_of_atoms": 0.25, "formation_energy_eV_per_atom": -1.89, "structure_is_from": "the Materials Project"}, {"formula": "NaF", "space_group": "Fm-3m", "share_of_atoms": 0.167, "formation_energy_eV_per_atom": -2.951, "structure_is_from": "the Materials Project"}], "energy_above_that_mixture_meV_per_atom": 53}, "notes_on_the_results": {"notes": ["The lowest orders that were compared lie within 1 meV per magnetic atom of each other, so in this method the crystal would order only below about 10 K, if at all, unless other pairs of spins couple more strongly.", "Through its 8 F, Na shares edges with 4 Na, 2 Ag and 4 Sr, and corners with 2 Ag. Through its 6 F, Ag shares edges with 4 Na and 2 Sr, and corners with 4 Na. Through its 8 F, Sr shares edges with 8 Na, 2 Ag and 2 Sr.", "The magnetic order is undecided, since the lowest states are too close to rank with confidence.", "Without a U, the gap in r²SCAN of a compound with moments on an open d shell can be several times too narrow."]}, "run_times": {"relaxation_and_ground_state": ["The learned potential PET-MAD, first guess at the structure, which DFT may not use (12 atoms): 15 s on 4 vCPUs (AMD EPYC).", "r²SCAN single point, 5 runs (12 atoms): from 4 s (72 k-points, light settings) to 10 s (60 k-points, spin-polarised) on 4 vCPUs (AMD EPYC), summing to 35 s.", "r²SCAN single point, 11 runs (spin-polarised): from 3 s (12 atoms, 80 k-points, light settings) to 9 s (12 atoms, 256 k-points) on 16 vCPUs (AMD EPYC), summing to 63 s.", "r²SCAN relaxation, 2 runs (spin-polarised): 12 s (24 atoms, 120 k-points, 2 steps) and 15 s (12 atoms, 112 k-points, 10 steps) on 16 vCPUs (AMD EPYC).", "r²SCAN single point with band energies, 2 runs (24 atoms, 120 k-points, spin-polarised): 17 s (bands at 30 k-points) and 29 s (bands at 245 k-points) on 16 vCPUs (AMD EPYC).", "Together these used 40 vCPU-minutes."]}}